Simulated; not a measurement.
{"material": "amorphous Zr₈₈Ti₁₂ oxide", "family": "optical oxide films and glasses", "design": {"base": "Zr", "second": "Ti", "second_percent": 12, "third": null, "third_percent": 0, "fourth": null, "fourth_percent": 0}, "nominal_atomic_percent": {"O": 66.67, "Ti": 4.0, "Zr": 29.33}, "method": "One cell of this glass, which learned potentials quenched from the melt and DFT then relaxed. One cell's values scatter about the glass's. Springs kept the hot anions from pairing. So fast a quench leaves more disorder than a real glass has, and the composition may really crystallise or unmix. VASP then calculated the cells in r²SCAN+rVV10 at one k-point, without spin. A cell counts as relaxed if no force is over 0.15 eV/Å. A learned potential proposes how the ions follow a strain or a field, and directions in which it slides are pinned. That can leave one cell's modulus a fifth too high. The moduli are Voigt's averages, an upper bound. Neighbours are counted within 1.32 times the cation's usual distance to its three nearest anions, and their means are over the cations. The mean bond length averages each kind of bond's median. The formation energy is from the elements' crystals and molecules, whose runs had their own cutoff and k-meshes, with no correction. The electrons' responses are plain r²SCAN's. The spectrum is of independent electrons on a finer mesh, with the empty bands raised by HSE06's shift. Tauc's line is fitted where α is 30,000 to 200,000 per cm, and no gap is given where it ends well below the cells' lowest transitions. The index is at 633 nm, from ε∞ in a finite field, with that spectrum's dispersion.", "check_against_measurements": {"summary": "Against measurements on dense films and bulk glasses of oxides and oxynitrides, this method's mean error, and its root-mean-square error in a change, were: density 1% low and 5% (45 cases); Young's modulus 18% low and 21% (29 cases); index 1% high and 3% (34 cases); dielectric constant κ 3% low and 37% (76 cases); Tauc gap 13% low and 23% (31 cases, and 1 with no value). Over amorphous materials of all sorts, they were 1% high and 2% for 50 bond lengths, and 1% high and 13% for 53 coordination numbers. No formation energy or thermal conductivity was compared.", "properties": {"density": {"bar": "met", "least_change_taken_as_resolved": "12%"}, "Young's modulus": {"bar": "missed, with an error in a change of 21% (23% among films), against a bar of 11% and 64% for predicting no change", "least_change_taken_as_resolved": "26%"}, "refractive index": {"bar": "missed, with an error in a change of 4.1% among films, against a bar of 3.5% and 19% for predicting no change", "least_change_taken_as_resolved": "7%"}, "dielectric constant κ": {"bar": "missed, with an error in a change of 37% (45% among films), against a bar of 15% and 90% for predicting no change", "least_change_taken_as_resolved": "57%"}, "Tauc gap": {"bar": "missed, with an error in a change of 23%, against a bar of 9% and 39% for predicting no change", "least_change_taken_as_resolved": "26%"}, "mean bond length": {"bar": "missed, with an error in a change of 2.7% among films, against a bar of 2% and 22% for predicting no change", "least_change_taken_as_resolved": "4%"}, "mean coordination number": {"bar": "missed, with an error in a change of 13% (15% among films), against a bar of 10% and 69% for predicting no change", "least_change_taken_as_resolved": "17%"}}}, "known_limit": "In the comparison with measurements, five of nine films with much La or Zr had a calculated κ of 1.6 to 1.8 times the measured one, though two of LaLuO₃ had a third too little. So a rise in κ that comes from adding either may not be real.", "atoms_in_the_cell": {"O": 66, "Ti": 4, "Zr": 29}, "density_g_per_cm3": 5.424, "youngs_modulus_gpa": 163.106, "mean_coordination": 6.606, "mean_bond_length_angstrom": 2.117, "formation_energy_ev_per_atom": -3.623, "static_dielectric_constant": 26.178, "refractive_index": 2.244, "tauc_gap_ev": 4.507, "bulk_modulus_gpa": 155.831, "shear_modulus_gpa": 61.524, "electronic_dielectric_constant": 4.845, "hse06_gap_between_levels_at_gamma_ev": 4.693, "failures": [], "structure_from_the_learned_potential": {"cubic_cell_side_angstrom": 10.6, "positions_angstrom": {"O": [[1.465, 3.375, 9.728], [0.243, 0.728, 10.498], [1.798, 8.094, 5.591], [7.171, 0.753, 10.139], [2.91, 0.505, 10.466], [4.829, 3.632, 3.323], [4.456, 6.005, 1.372], [1.538, 0.058, 4.839], [7.529, 2.189, 4.219], [6.199, 10.317, 4.635], [2.246, 2.664, 7.403], [5.854, 6.131, 3.582], [2.91, 8.534, 8.006], [9.55, 4.276, 3.613], [6.59, 2.619, 1.584], [5.208, 1.137, 8.845], [4.418, 8.454, 5.715], [10.229, 2.272, 8.436], [4.996, 3.201, 5.753], [4.148, 0.798, 5.756], [7.648, 9.427, 6.812], [3.164, 0.408, 8.001], [9.104, 4.576, 7.428], [0.462, 5.676, 8.74], [8.633, 0.946, 1.521], [3.1, 6.04, 8.227], [2.922, 8.402, 0.071], [3.898, 8.415, 2.732], [0.91, 0.028, 7.455], [5.871, 6.341, 8.79], [9.294, 7.144, 2.794], [1.249, 5.412, 6.29], [3.367, 5.372, 4.76], [8.123, 6.87, 7.789], [4.172, 3.418, 0.799], [8.939, 0.02, 8.64], [5.184, 6.123, 6.323], [2.474, 5.761, 10.58], [7.61, 3.1, 9.245], [5.108, 9.958, 0.662], [1.432, 6.547, 3.315], [4.244, 1.051, 2.868], [0.592, 6.967, 0.563], [9.701, 3.236, 0.752], [7.062, 9.03, 2.813], [10.465, 3.108, 5.806], [7.254, 7.678, 5.08], [7.285, 4.622, 5.369], [6.952, 1.791, 6.809], [1.847, 1.166, 2.033], [0.06, 8.196, 8.242], [7.338, 7.977, 0.176], [1.511, 4.308, 2.061], [9.058, 5.589, 10.39], [7.52, 4.819, 2.31], [10.202, 1.684, 3.313], [5.71, 9.176, 8.36], [9.72, 9.67, 3.505], [4.708, 3.62, 8.763], [1.426, 9.103, 2.303], [6.228, 4.681, 0.028], [1.888, 2.91, 4.269], [9.426, 0.634, 5.792], [9.405, 9.332, 0.803], [9.941, 6.289, 5.018], [9.785, 8.578, 5.843]], "Ti": [[0.462, 1.524, 4.854], [9.932, 9.851, 7.302], [5.664, 4.647, 1.921], [5.127, 4.882, 4.937]], "Zr": [[2.599, 7.023, 1.689], [6.372, 7.645, 7.164], [4.346, 5.302, 9.812], [1.714, 7.316, 9.25], [7.224, 9.775, 0.95], [8.095, 5.904, 3.956], [7.644, 5.185, 9.088], [1.538, 1.327, 9.084], [5.847, 2.537, 10.307], [8.343, 3.002, 6.003], [2.917, 2.816, 2.424], [9.971, 6.644, 7.026], [5.515, 8.269, 3.924], [6.968, 0.248, 8.072], [9.151, 7.389, 0.849], [8.155, 9.72, 4.795], [3.252, 10.23, 1.755], [0.639, 3.892, 7.696], [10.574, 0.103, 1.897], [4.063, 9.75, 9.409], [4.19, 2.207, 7.337], [0.509, 4.713, 0.269], [5.486, 1.604, 4.39], [2.778, 9.903, 6.274], [8.483, 2.859, 2.449], [0.357, 8.136, 4.075], [3.121, 6.671, 6.302], [9.074, 1.704, 10.05], [0.845, 4.719, 4.255]]}}, "structure_relaxed_by_dft": {"cubic_cell_side_angstrom": 10.603, "positions_angstrom": {"O": [[1.458, 3.382, 9.716], [0.246, 0.731, 10.503], [1.801, 8.093, 5.585], [7.175, 0.755, 10.147], [2.898, 0.494, 10.47], [4.843, 3.648, 3.312], [4.462, 5.997, 1.363], [1.534, 0.053, 4.836], [7.537, 2.182, 4.221], [6.191, 10.309, 4.654], [2.25, 2.669, 7.389], [5.863, 6.134, 3.584], [2.888, 8.551, 8.015], [9.562, 4.285, 3.596], [6.594, 2.626, 1.589], [5.205, 1.122, 8.851], [4.408, 8.466, 5.722], [10.228, 2.275, 8.429], [4.983, 3.204, 5.743], [4.147, 0.793, 5.759], [7.669, 9.426, 6.823], [3.157, 0.418, 8.003], [9.113, 4.573, 7.423], [0.46, 5.687, 8.743], [8.638, 0.951, 1.52], [3.112, 6.056, 8.237], [2.931, 8.402, 0.077], [3.914, 8.4, 2.724], [0.895, 0.044, 7.445], [5.878, 6.322, 8.776], [9.277, 7.166, 2.803], [1.254, 5.417, 6.294], [3.355, 5.367, 4.759], [8.135, 6.865, 7.791], [4.167, 3.406, 0.788], [8.934, 0.036, 8.635], [5.18, 6.132, 6.309], [2.465, 5.764, 10.582], [7.611, 3.092, 9.24], [5.109, 9.979, 0.663], [1.424, 6.548, 3.322], [4.246, 1.051, 2.877], [0.592, 6.974, 0.576], [9.71, 3.237, 0.751], [7.069, 9.05, 2.825], [10.476, 3.114, 5.797], [7.254, 7.681, 5.085], [7.29, 4.598, 5.359], [6.922, 1.778, 6.798], [1.848, 1.162, 2.038], [0.059, 8.207, 8.246], [7.331, 7.971, 0.186], [1.527, 4.316, 2.063], [9.061, 5.584, 10.398], [7.535, 4.836, 2.294], [10.211, 1.691, 3.316], [5.715, 9.169, 8.372], [9.725, 9.685, 3.508], [4.711, 3.613, 8.759], [1.436, 9.095, 2.307], [6.231, 4.674, 0.026], [1.889, 2.909, 4.26], [9.414, 0.654, 5.79], [9.402, 9.336, 0.801], [9.947, 6.287, 5.022], [9.791, 8.587, 5.842]], "Ti": [[0.462, 1.524, 4.86], [9.93, 9.842, 7.312], [5.686, 4.666, 1.915], [5.124, 4.879, 4.927]], "Zr": [[2.594, 7.022, 1.699], [6.383, 7.64, 7.171], [4.341, 5.293, 9.812], [1.715, 7.326, 9.266], [7.215, 9.774, 0.958], [8.099, 5.905, 3.963], [7.65, 5.177, 9.09], [1.535, 1.33, 9.082], [5.841, 2.528, 10.321], [8.35, 2.983, 6.033], [2.931, 2.814, 2.424], [9.983, 6.642, 7.027], [5.515, 8.276, 3.935], [6.961, 0.237, 8.083], [9.15, 7.39, 0.853], [8.158, 9.731, 4.798], [3.254, 10.226, 1.757], [0.647, 3.894, 7.696], [10.577, 0.107, 1.895], [4.056, 9.753, 9.412], [4.197, 2.205, 7.341], [0.51, 4.718, 0.273], [5.498, 1.593, 4.398], [2.78, 9.904, 6.275], [8.49, 2.862, 2.454], [0.359, 8.147, 4.077], [3.118, 6.667, 6.302], [9.071, 1.71, 10.051], [0.851, 4.722, 4.256]]}}, "run_times": ["melt and quench on the learned potential PET-MAD-S 1.6 (with VASP's single points, to correct its pressure), 6 runs (99 atoms): 3,525 to 5,193 s each on 4 vCPUs (Intel Xeon).", "r²SCAN+rVV10 relaxation in VASP, 6 runs (99 atoms): 268 to 583 s each on 16 vCPUs (AMD EPYC, Intel Xeon).", "r²SCAN response to a field in VASP, 4 runs (99 atoms): 1,448 to 2,965 s each on 16 vCPUs (AMD EPYC).", "r²SCAN+rVV10 force constants in VASP, 4 runs (99 atoms): 513 to 1,031 s each on 16 vCPUs (AMD EPYC, Intel Xeon).", "r²SCAN+rVV10 elastic constants in VASP, 6 runs (99 atoms): 944 to 2,569 s each on 16 vCPUs (AMD EPYC, Intel Xeon).", "HSE06 levels in VASP, 4 runs (99 atoms): 163 to 235 s each on 16 vCPUs (AMD EPYC, Intel Xeon).", "r²SCAN optical spectrum in VASP, 4 runs (99 atoms): 522 to 876 s each on 16 vCPUs (AMD EPYC, Intel Xeon)."]}